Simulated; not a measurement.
{"material": "Re(0001) on PtSi(111) (MnP structure)", "family": "metal films on silicides and a germanide", "design": {"metal": "Re(0001)", "substrate": "PtSi(111)"}, "interface": "Re(0001) on PtSi(111) (MnP structure)", "metal_structure": "hcp", "model": "A clean film on a clean face, at 0 K. It is strained to a common cell with at least six of its atoms to a layer, and never to a smaller one or a multiple of that, even where the two lattices match, so it usually meets the face at many different sites. The work of adhesion is the work to part them, or twice the metal's surface energy if that is less. The contact angle follows from it by the Young–Dupré equation.", "method": "r²SCAN+rVV10 with PAW at 450 eV, in the DFT code. The learned potential PET-MAD searched for the face's reconstruction and the film's placing, and DFT relaxed the lowest that it found, with the ceramic's lower half held and the film's outer layers rigid. There is no dipole correction. Each material's crystal and surface energy, and an insulator's band edges, were calculated once beforehand, and aren't among this design's timed runs.", "check_against_measurements": {"summary": "No measurement of wetting was found for these crystals, so the values are unchecked. On insulating oxides and halides, the same method's changes were 0.73 J/m² off, against 0.84 for predicting none.", "properties": {}}, "work_of_adhesion_J_per_m2": 3.81, "work_to_part_J_per_m2": 3.81, "work_to_part_before_sides_relax_J_per_m2": 4.53, "work_to_part_by_PET_MAD_J_per_m2": 3.26, "given_back_as_sides_relax_J_per_m2": {"film": 0.32, "ceramic": 0.4}, "contact_angle_degrees": 79, "metal_surface_energy_J_per_m2": 3.21, "ceramic_surface_energy_mean_of_both_faces_J_per_m2": 1.62, "first_layer_above_highest_ceramic_atom_angstrom": 1.9, "first_layer_to_nearest_ceramic_atom": {"Re–Pt": {"least_angstrom": 2.56, "mean_angstrom": 2.91, "film_atoms": 20, "film_atoms_near_the_least": 14, "near_means_within_angstrom": 0.35}, "Re–Si": {"least_angstrom": 2.47, "mean_angstrom": 2.64, "film_atoms": 20, "film_atoms_near_the_least": 18, "near_means_within_angstrom": 0.35}}, "in_the_top_angstrom_of_a_cell_of_the_bare_face": "3 Pt and 3 Si", "area_angstrom2": 133.1, "film_principal_strains": [0.0475, -0.0319], "angle_as_laid_between_film_shortest_in_plane_bond_and_face_shortest_repeat_degrees": 20.3, "k_mesh": [3, 2, 1], "crystals": ["PtSi is indexed in Pnma, with a = 5.602 Å, b = 3.598 Å, c = 5.934 Å, as DFT relaxed it. It started from the Crystallography Open Database's entry 2106969, which PET-MAD relaxed first."], "structure_relaxed_by_PET_MAD": {"cell_angstrom": [[-8.603, 6.662, 0.0], [-11.372, -6.662, 0.0], [0.0, 0.0, 29.019]], "elements": ["Pt", "Pt", "Pt", "Si", "Si", "Si", "Pt", "Pt", "Pt", "Si", "Si", "Si", "Si", "Si", "Si", "Pt", "Pt", "Pt", "Si", "Si", "Si", "Pt", "Pt", "Pt", "Pt", "Pt", "Pt", "Si", "Si", "Si", "Pt", "Pt", "Pt", "Si", "Si", "Si", "Si", "Si", "Si", "Pt", "Pt", "Pt", "Si", "Si", "Si", "Pt", "Pt", "Pt", "Pt", "Pt", "Pt", "Si", "Si", "Si", "Pt", "Pt", "Pt", "Si", "Si", "Si", "Si", "Si", "Si", "Pt", "Pt", "Pt", "Si", "Si", "Si", "Pt", "Pt", "Pt", "Pt", "Pt", "Pt", "Si", "Si", "Si", "Pt", "Pt", "Pt", "Si", "Si", "Si", "Si", "Si", "Si", "Pt", "Pt", "Pt", "Si", "Si", "Si", "Pt", "Pt", "Pt", "Re", "Re", "Re", "Re", "Re", "Re", "Re", "Re", "Re", "Re", "Re", "Re", "Re", "Re", "Re", "Re", "Re", "Re", "Re", "Re", "Re", "Re", "Re", "Re", "Re", "Re", "Re", "Re", "Re", "Re", "Re", "Re", "Re", "Re", "Re", "Re", "Re", "Re", "Re", "Re", "Re", "Re", "Re", "Re", "Re", "Re", "Re", "Re", "Re", "Re", "Re", "Re", "Re", "Re", "Re", "Re", "Re", "Re", "Re", "Re", "Re", "Re", "Re", "Re", "Re", "Re", "Re", "Re", "Re", "Re", "Re", "Re", "Re", "Re", "Re", "Re", "Re", "Re", "Re", "Re"], "positions_angstrom": [[-5.005, -0.172, 5.5], [-18.321, -0.172, 5.5], [-11.663, -0.172, 5.5], [-9.26, 5.944, 5.728], [-13.974, -0.718, 5.728], [-7.315, -0.718, 5.728], [-9.111, 0.935, 6.179], [-2.453, 0.935, 6.179], [-15.769, 0.935, 6.179], [-7.456, 2.681, 6.113], [-12.17, -3.981, 6.113], [-14.114, 2.681, 6.113], [-11.719, 2.088, 5.836], [-5.06, 2.088, 5.836], [-9.774, -4.574, 5.836], [-10.078, 3.707, 6.345], [-14.792, -2.954, 6.345], [-8.134, -2.954, 6.345], [-3.253, -1.38, 6.524], [-16.57, -1.38, 6.524], [-9.911, -1.38, 6.524], [-5.748, -1.968, 7.447], [-7.693, 4.694, 7.447], [-12.407, -1.968, 7.447], [-13.368, 0.835, 7.76], [-6.71, 0.835, 7.76], [-11.423, -5.827, 7.76], [-9.189, 0.504, 8.471], [-2.531, 0.504, 8.471], [-15.848, 0.504, 8.471], [-11.014, 2.1, 8.751], [-4.355, 2.1, 8.751], [-9.069, -4.562, 8.751], [-9.53, 3.994, 8.802], [-14.244, -2.668, 8.802], [-7.586, -2.668, 8.802], [-13.514, 2.941, 8.902], [-6.855, 2.941, 8.902], [-11.569, -3.721, 8.902], [-3.403, -1.806, 9.015], [-16.719, -1.806, 9.015], [-10.061, -1.806, 9.015], [-5.196, -0.194, 9.291], [-18.512, -0.194, 9.291], [-11.854, -0.194, 9.291], [-1.074, -0.575, 10.049], [-14.39, -0.575, 10.049], [-7.732, -0.575, 10.049], [-8.691, 2.184, 10.391], [-13.394, -4.544, 10.447], [-15.311, 2.154, 10.372], [-11.171, 1.767, 11.208], [-4.466, 1.742, 11.179], [-9.266, -4.904, 11.186], [-13.013, 3.357, 11.399], [-6.254, 3.375, 11.318], [-11.057, -3.305, 11.374], [-2.896, -1.363, 11.558], [-16.153, -1.355, 11.511], [-9.543, -1.371, 11.568], [-8.882, 4.277, 11.601], [-13.431, -2.379, 11.546], [-6.814, -2.407, 11.587], [-5.384, -0.53, 11.674], [-18.679, -0.567, 11.648], [-11.976, -0.506, 11.674], [-7.219, 1.084, 11.986], [-11.866, -5.585, 12.093], [-13.845, 1.086, 12.11], [-9.601, 0.692, 12.753], [-3.191, 0.6, 12.933], [-16.346, 0.66, 12.653], [-10.721, 3.556, 13.049], [-15.216, -3.051, 12.883], [-8.606, -3.131, 12.904], [-13.094, 3.204, 14.502], [-6.608, 3.101, 13.668], [-11.351, -3.74, 14.972], [-8.264, 4.692, 14.039], [-12.806, -2.087, 14.058], [-6.342, -1.918, 14.197], [-11.038, -0.818, 14.954], [-4.84, -0.156, 14.66], [-17.709, -0.76, 14.702], [-2.549, -1.311, 14.619], [-15.321, -1.449, 14.804], [-8.671, -1.133, 14.461], [-7.32, 0.894, 14.408], [-12.204, -6.102, 14.425], [-14.23, 0.749, 14.456], [-9.188, 2.57, 14.876], [-13.806, -4.291, 14.761], [-15.882, 2.434, 14.739], [-11.468, 1.514, 14.656], [-4.821, 2.168, 14.878], [-9.52, -5.102, 14.532], [-29.332, -1.335, 16.848], [-26.61, -0.367, 16.828], [-23.827, 0.7, 16.971], [-21.18, 1.705, 16.934], [-29.769, -3.985, 16.99], [-27.056, -2.908, 16.871], [-24.366, -1.91, 16.494], [-21.634, -0.894, 16.855], [-19.059, 0.053, 16.725], [-27.65, -5.616, 16.818], [-24.875, -4.629, 16.837], [-22.257, -3.593, 16.912], [-19.533, -2.608, 16.876], [-16.847, -1.651, 16.869], [-25.466, -7.28, 16.898], [-22.787, -6.266, 17.077], [-20.085, -5.363, 16.93], [-17.542, -4.304, 17.033], [-23.312, 3.408, 16.899], [-32.024, -2.267, 16.904], [-30.38, -2.465, 19.061], [-27.692, -1.48, 19.017], [-24.977, -0.48, 18.981], [-22.231, 0.544, 19.073], [-19.546, 1.518, 19.031], [-28.176, -4.135, 19.029], [-25.481, -3.104, 18.961], [-22.84, -2.094, 19.003], [-20.095, -1.134, 19.037], [-17.414, -0.127, 18.972], [-26.048, -5.774, 19.024], [-23.363, -4.752, 19.082], [-20.662, -3.787, 19.009], [-17.966, -2.777, 19.08], [-15.264, -1.773, 19.057], [-23.93, -7.459, 19.098], [-21.19, -6.471, 19.099], [-27.129, 1.165, 19.106], [-24.402, 2.211, 19.062], [-21.714, 3.211, 19.064], [-29.272, -1.27, 21.294], [-26.567, -0.271, 21.294], [-23.862, 0.728, 21.294], [-21.158, 1.728, 21.294], [-29.825, -3.935, 21.294], [-27.121, -2.936, 21.294], [-24.416, -1.936, 21.294], [-21.712, -0.937, 21.294], [-19.007, 0.062, 21.294], [-27.675, -5.6, 21.294], [-24.97, -4.601, 21.294], [-22.266, -3.602, 21.294], [-19.561, -2.602, 21.294], [-16.856, -1.603, 21.294], [-25.524, -7.266, 21.294], [-22.819, -6.266, 21.294], [-20.115, -5.267, 21.294], [-17.41, -4.268, 21.294], [-23.309, 3.393, 21.294], [-31.976, -2.269, 21.294], [-30.358, -2.491, 23.519], [-27.653, -1.492, 23.519], [-24.948, -0.493, 23.519], [-22.244, 0.506, 23.519], [-19.539, 1.506, 23.519], [-28.207, -4.157, 23.519], [-25.502, -3.158, 23.519], [-22.798, -2.158, 23.519], [-20.093, -1.159, 23.519], [-17.389, -0.16, 23.519], [-26.056, -5.822, 23.519], [-23.352, -4.823, 23.519], [-20.647, -3.824, 23.519], [-17.942, -2.824, 23.519], [-15.238, -1.825, 23.519], [-23.905, -7.488, 23.519], [-21.201, -6.489, 23.519], [-27.099, 1.173, 23.519], [-24.395, 2.172, 23.519], [-21.69, 3.171, 23.519]]}, "structure_relaxed_by_DFT": {"cell_angstrom": [[-8.603, 6.662, 0.0], [-11.372, -6.662, 0.0], [0.0, 0.0, 29.019]], "elements": ["Pt", "Pt", "Pt", "Si", "Si", "Si", "Pt", "Pt", "Pt", "Si", "Si", "Si", "Si", "Si", "Si", "Pt", "Pt", "Pt", "Si", "Si", "Si", "Pt", "Pt", "Pt", "Pt", "Pt", "Pt", "Si", "Si", "Si", "Pt", "Pt", "Pt", "Si", "Si", "Si", "Si", "Si", "Si", "Pt", "Pt", "Pt", "Si", "Si", "Si", "Pt", "Pt", "Pt", "Pt", "Pt", "Pt", "Si", "Si", "Si", "Pt", "Pt", "Pt", "Si", "Si", "Si", "Si", "Si", "Si", "Pt", "Pt", "Pt", "Si", "Si", "Si", "Pt", "Pt", "Pt", "Pt", "Pt", "Pt", "Si", "Si", "Si", "Pt", "Pt", "Pt", "Si", "Si", "Si", "Si", "Si", "Si", "Pt", "Pt", "Pt", "Si", "Si", "Si", "Pt", "Pt", "Pt", "Re", "Re", "Re", "Re", "Re", "Re", "Re", "Re", "Re", "Re", "Re", "Re", "Re", "Re", "Re", "Re", "Re", "Re", "Re", "Re", "Re", "Re", "Re", "Re", "Re", "Re", "Re", "Re", "Re", "Re", "Re", "Re", "Re", "Re", "Re", "Re", "Re", "Re", "Re", "Re", "Re", "Re", "Re", "Re", "Re", "Re", "Re", "Re", "Re", "Re", "Re", "Re", "Re", "Re", "Re", "Re", "Re", "Re", "Re", "Re", "Re", "Re", "Re", "Re", "Re", "Re", "Re", "Re", "Re", "Re", "Re", "Re", "Re", "Re", "Re", "Re", "Re", "Re", "Re", "Re"], "positions_angstrom": [[-5.005, -0.172, 5.5], [-18.321, -0.172, 5.5], [-11.663, -0.172, 5.5], [-9.26, 5.944, 5.728], [-13.974, -0.718, 5.728], [-7.315, -0.718, 5.728], [-9.111, 0.935, 6.179], [-2.453, 0.935, 6.179], [-15.769, 0.935, 6.179], [-7.456, 2.681, 6.113], [-12.17, -3.981, 6.113], [-14.114, 2.681, 6.113], [-11.719, 2.088, 5.836], [-5.06, 2.088, 5.836], [-9.774, -4.574, 5.836], [-10.078, 3.707, 6.345], [-14.792, -2.954, 6.345], [-8.134, -2.954, 6.345], [-3.253, -1.38, 6.524], [-16.57, -1.38, 6.524], [-9.911, -1.38, 6.524], [-5.748, -1.968, 7.447], [-7.693, 4.694, 7.447], [-12.407, -1.968, 7.447], [-13.368, 0.835, 7.76], [-6.71, 0.835, 7.76], [-11.423, -5.827, 7.76], [-9.189, 0.504, 8.471], [-2.531, 0.504, 8.471], [-15.848, 0.504, 8.471], [-11.014, 2.1, 8.751], [-4.355, 2.1, 8.751], [-9.069, -4.562, 8.751], [-9.53, 3.994, 8.802], [-14.244, -2.668, 8.802], [-7.586, -2.668, 8.802], [-13.514, 2.941, 8.902], [-6.855, 2.941, 8.902], [-11.569, -3.721, 8.902], [-3.403, -1.806, 9.015], [-16.719, -1.806, 9.015], [-10.061, -1.806, 9.015], [-5.196, -0.194, 9.291], [-18.512, -0.194, 9.291], [-11.854, -0.194, 9.291], [-1.074, -0.575, 10.049], [-14.39, -0.575, 10.049], [-7.732, -0.575, 10.049], [-8.68, 2.185, 10.373], [-13.378, -4.53, 10.399], [-15.282, 2.164, 10.348], [-11.186, 1.783, 11.17], [-4.502, 1.772, 11.145], [-9.275, -4.861, 11.157], [-13.04, 3.384, 11.508], [-6.309, 3.41, 11.335], [-11.086, -3.254, 11.374], [-2.886, -1.375, 11.522], [-16.164, -1.361, 11.493], [-9.539, -1.356, 11.552], [-8.843, 4.285, 11.589], [-13.452, -2.377, 11.544], [-6.853, -2.414, 11.568], [-5.416, -0.516, 11.679], [-18.72, -0.506, 11.646], [-11.989, -0.48, 11.642], [-7.241, 1.093, 11.968], [-11.9, -5.539, 12.063], [-13.87, 1.065, 12.074], [-9.63, 0.704, 12.738], [-3.162, 0.615, 12.812], [-16.361, 0.676, 12.596], [-10.657, 3.516, 12.957], [-15.25, -3.096, 12.834], [-8.644, -3.148, 12.872], [-13.116, 3.114, 14.24], [-6.601, 3.098, 13.701], [-11.346, -3.714, 14.862], [-8.271, 4.714, 14.038], [-12.853, -2.025, 13.996], [-6.413, -1.979, 14.152], [-11.064, -0.818, 14.924], [-4.887, -0.191, 14.484], [-17.709, -0.756, 14.665], [-2.53, -1.302, 14.481], [-15.334, -1.463, 14.759], [-8.701, -1.144, 14.41], [-7.32, 0.86, 14.372], [-12.226, -6.058, 14.38], [-14.216, 0.696, 14.411], [-9.176, 2.552, 14.771], [-13.82, -4.237, 14.692], [-15.863, 2.392, 14.656], [-11.442, 1.536, 14.657], [-4.803, 2.079, 14.817], [-9.518, -5.124, 14.524], [-29.356, -1.328, 16.829], [-26.622, -0.376, 16.859], [-23.874, 0.61, 16.943], [-21.231, 1.707, 16.907], [-29.819, -3.993, 16.953], [-27.114, -2.908, 16.806], [-24.382, -1.916, 16.218], [-21.658, -0.904, 16.768], [-19.137, 0.031, 16.632], [-27.675, -5.594, 16.756], [-24.908, -4.6, 16.765], [-22.308, -3.582, 16.895], [-19.565, -2.615, 16.83], [-16.882, -1.613, 16.864], [-25.503, -7.299, 16.894], [-22.835, -6.265, 17.035], [-20.15, -5.35, 16.869], [-17.55, -4.313, 16.957], [-23.393, 3.347, 16.859], [-32.057, -2.28, 16.819], [-30.448, -2.455, 18.987], [-27.759, -1.462, 18.971], [-25.012, -0.482, 18.949], [-22.265, 0.562, 19.008], [-19.573, 1.52, 18.958], [-28.223, -4.115, 18.958], [-25.552, -3.082, 18.85], [-22.881, -2.055, 18.901], [-20.14, -1.137, 18.946], [-17.448, -0.11, 18.906], [-26.094, -5.76, 18.933], [-23.43, -4.727, 19.002], [-20.704, -3.784, 18.947], [-18.002, -2.769, 18.999], [-15.308, -1.768, 18.99], [-23.962, -7.431, 19.025], [-21.248, -6.451, 19.018], [-27.162, 1.195, 19.008], [-24.455, 2.214, 18.978], [-21.752, 3.23, 18.975], [-29.304, -1.295, 21.224], [-26.6, -0.296, 21.224], [-23.896, 0.703, 21.224], [-21.191, 1.702, 21.224], [-29.858, -3.96, 21.224], [-27.154, -2.961, 21.224], [-24.449, -1.962, 21.224], [-21.745, -0.962, 21.224], [-19.04, 0.037, 21.224], [-27.708, -5.626, 21.224], [-25.003, -4.626, 21.224], [-22.298, -3.627, 21.224], [-19.594, -2.628, 21.224], [-16.89, -1.628, 21.224], [-25.557, -7.291, 21.224], [-22.852, -6.292, 21.224], [-20.148, -5.292, 21.224], [-17.443, -4.293, 21.224], [-23.342, 3.368, 21.224], [-32.009, -2.295, 21.224], [-30.39, -2.517, 23.449], [-27.686, -1.517, 23.449], [-24.982, -0.518, 23.449], [-22.277, 0.481, 23.449], [-19.572, 1.48, 23.449], [-28.24, -4.182, 23.449], [-25.535, -3.183, 23.449], [-22.831, -2.184, 23.449], [-20.126, -1.184, 23.449], [-17.422, -0.185, 23.449], [-26.089, -5.848, 23.449], [-23.384, -4.848, 23.449], [-20.68, -3.849, 23.449], [-17.976, -2.85, 23.449], [-15.271, -1.85, 23.449], [-23.938, -7.513, 23.449], [-21.234, -6.514, 23.449], [-27.132, 1.147, 23.449], [-24.428, 2.147, 23.449], [-21.723, 3.146, 23.449]]}, "notes_on_the_results": {"warnings": ["The ceramic itself would cleave for less than the work of adhesion, at 3.25 J/m²."]}, "run_times": ["search of a film's placings with PET-MAD (176 atoms): 141 s on 16 vCPUs (AMD EPYC).", "r²SCAN+rVV10 relaxation of a slab, 5 runs (80 to 176 atoms): 84 to 1,343 s each on 16 vCPUs (AMD EPYC)."]}